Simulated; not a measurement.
{"reaction": "La(NiPr2)3 → La(NiPr2)2 + NiPr2", "what": "Loss of NiPr2 from tris(diisopropylamido)lanthanum as a radical, in the gas", "ligands": {"NiPr2": "diisopropylamido"}, "about": "Each species is calculated as one uncharged molecule in vacuum, in its lowest form found, whatever its form in a real solid, liquid or vapour. Molecules are chosen to fill series, and some have never been made.", "series": ["Loss of NiPr2 from M(NiPr2)3 as a radical, in the gas", "Loss of X from LaX3 as a radical, in the gas", "Loss of NiPr2 from La(NiPr2)Z2 as a radical, in the gas"], "method": {"program": "The DFT code, in Gaussian basis sets, with all electrons and scalar relativity (X2C).", "structures": "Shapes, conformers and spins were searched with the learned potential OrbMol-v2. The lowest few of each spin were then relaxed in PBE0-D3(BJ), which also gave the harmonic vibrations. That used x2c-TZVPPall on C and H, and the energies' basis on other atoms.", "energies": "Single points on those structures, each with a search for lower electronic states, in x2c-TZVPPall (quadruple zeta from K on) with added diffuse functions, and with no counterpoise correction. Open shells are unrestricted, and so is a singlet where that lowers it. Each species has the spin that is lowest in ωB97M-V, which is the main method. ωB97M(2) is a double hybrid. Its second-order term can fail badly for a partly filled d shell, above all in the first row.", "thermal_terms": "An ideal gas at 1 bar, of rigid rotors with PBE0-D3(BJ)'s unscaled harmonic vibrations. The entropy of modes under about 100 cm⁻¹ is damped by Grimme's formula. Only one conformer counts, so entropies and free energies of floppy molecules are rough. All the methods share these terms, and the spin–orbit shift.", "charges_and_bond_orders": "Intrinsic charges and spin populations come from the DFT code's own form of intrinsic atomic orbitals, and bond orders are Wiberg–Mayer indices in similar orbitals.", "spin_orbit_coupling": "Its shift is that of self-consistent two-component PBE0, in a triple-zeta basis with spin–orbit core potentials on heavy atoms. A light degenerate radical has its first-order lowering instead, and a free F, Cl or Br atom has its hydride's shift plus that lowering (an atom's from the DFT code's built-in PBE atom)."}, "check_against_measurements": "This reaction counts as unchecked, as the check had too few cases like it. On 30 measured transition metals' bond enthalpies (nearly all to F, Cl or methyl, and none of them to Zr or Hf), ωB97M-V is off by a mean of 18 kJ/mol (4.8%), and passes the marks that were set beforehand.", "check_of_the_search": "Of 139 random reactions that were searched again, with 2.5 times the effort and other random starts, 0 of 263 species and 2 of 32 saddles came out over 4 kJ/mol lower. The largest fall in a barrier was 41 kJ/mol (13%). The reaction enthalpies moved by a mean of 0.1 kJ/mol (0.04%). That leaves out 1 whose repeat hadn't ended.", "products_less_reactants": {"enthalpy_at_298_K_kJ_per_mol": {"ωB97M-V": 365.4, "PBE0-D3(BJ)": 339.4, "r²SCAN-D4": 328.0, "ωB97M(2)": 352.0}, "agreement": "The 4 values agree on its sign. They span 37 kJ/mol, or 10% of ωB97M-V's.", "its_parts_kJ_per_mol": {"ωB97M-V electronic energy": 368.5, "spin–orbit shift": 0.1, "PBE0-D3(BJ) zero-point energy": -1.4, "heating to 298 K": -1.7}, "PBE0-D3(BJ)_entropy_at_298_K_J_per_mol_K": 198, "ωB97M-V_Gibbs_energy_at_1_bar_kJ_per_mol": {"298 K": 306, "500 K": 263, "700 K": 219}, "D3(BJ)_dispersion's_part_of_PBE0's_value_kJ_per_mol": 35.8}, "the_broken_bond_in_PBE0-D3(BJ)": {"ligand": "NiPr2", "distances_Å": {"La–N": 2.326}, "bond_order": 0.83, "relaxed_force_constant_N_per_m": 155, "ligand's_intrinsic_charge_e": -0.36, "ligand's_Bader_charge_e": -0.68, "electronic_energy_to_part_the_unrelaxed_fragments_kJ_per_mol": 369, "their_relaxation_afterwards_kJ_per_mol": {"the rest": -14, "the ligand": -14}}, "ceilings_on_the_rate": {"method": "A rough ceiling, as no path was searched: the equilibrium constant, times the rate at which the two products would rejoin if every collision of hard spheres 5 Å across did so, and at most kT/h. A barrier to rejoining, a change of spin or the need to line up makes the real rate lower, perhaps by powers of ten. It's the forward rate alone, in the high-pressure limit, so a small molecule at a reactor's pressure can be far slower, and a surface far faster. The rates aren't checked against measurements, and an error of 10 kJ/mol changes one 8-fold at 300 °C. The methods share their entropies, whose error can be tenfold too, and isn't in the spread.", "200 °C": {"log10_of_the_rate_per_s": {"ωB97M-V": -20.0, "PBE0-D3(BJ)": -17.1, "r²SCAN-D4": -15.9, "ωB97M(2)": -18.5}, "spread_across_methods_in_powers_of_ten": 4.1, "in_ωB97M-V": {"set_by": "the products' parting", "ΔH_kJ_per_mol": 363, "log10_of_the_prefactor_of_exp(−ΔH/RT)_per_s": 20.1}}, "300 °C": {"log10_of_the_rate_per_s": {"ωB97M-V": -12.9, "PBE0-D3(BJ)": -10.5, "r²SCAN-D4": -9.5, "ωB97M(2)": -11.7}, "spread_across_methods_in_powers_of_ten": 3.4, "in_ωB97M-V": {"set_by": "the products' parting", "ΔH_kJ_per_mol": 361, "log10_of_the_prefactor_of_exp(−ΔH/RT)_per_s": 20.0}}, "400 °C": {"log10_of_the_rate_per_s": {"ωB97M-V": -7.9, "PBE0-D3(BJ)": -5.9, "r²SCAN-D4": -5.0, "ωB97M(2)": -6.9}, "spread_across_methods_in_powers_of_ten": 2.9, "in_ωB97M-V": {"set_by": "the products' parting", "ΔH_kJ_per_mol": 360, "log10_of_the_prefactor_of_exp(−ΔH/RT)_per_s": 20.0}}}, "species": [{"species": "La(NiPr2)3", "name": "tris(diisopropylamido)lanthanum", "formula": "C18H42LaN3", "spin": "singlet", "starts_relaxed": {"by the learned potential": 48, "by DFT, until clearly higher": 1}, "in_PBE0-D3(BJ)": {"bonds_to_the_centre": [{"ligand": "NiPr2", "count": 3, "distances_Å": {"La–N": 2.326}, "bond_order": 0.83, "relaxed_force_constant_N_per_m": 155, "ligand's_intrinsic_charge_e": -0.36}], "angles_degrees": {"N–La–N": [120]}, "centre's_charge_e": {"intrinsic": 1.09, "Bader": 2.05}, "dipole_moment_D": 0.03, "highest_filled_level_eV": -5.06, "orbital_gap_eV": 4.6, "zero_point_energy_kJ_per_mol": 1518.5, "entropy_at_298_K_J_per_mol_K": 812, "strongest_harmonic_infrared_bands_[cm⁻¹,km/mol]": [[1204, 225], [2920, 284], [2987, 186], [3035, 178], [3120, 391]], "atoms_Å": "La 0.000 0.000 0.000; C 0.433 4.394 -0.194; C 0.985 3.079 -0.740; C 0.086 2.582 -1.867; N 1.089 2.039 0.253; C 1.896 2.328 1.414; C 1.919 1.090 2.303; C 3.328 2.736 1.080; H 1.079 4.810 0.580; H 0.342 5.141 -0.987; H -0.556 4.232 0.245; H 1.966 3.302 -1.195; H 0.456 1.648 -2.308; H 0.015 3.309 -2.677; H -0.939 2.426 -1.501; H 1.458 3.143 2.017; H 0.911 0.767 2.591; H 2.431 0.261 1.793; H 2.468 1.268 3.229; H 3.910 2.901 1.990; H 3.816 1.950 0.495; H 3.360 3.656 0.495; C -2.577 -2.981 1.776; C -1.359 -2.139 2.150; C -0.095 -2.794 1.603; N -1.419 -0.780 1.668; C -2.411 0.070 2.283; C -2.519 1.357 1.474; C -2.117 0.406 3.744; H -2.510 -3.987 2.200; H -2.655 -3.072 0.689; H -3.501 -2.531 2.142; H -1.274 -2.161 3.250; H 0.006 -3.826 1.942; H 0.801 -2.257 1.939; H -0.105 -2.827 0.505; H -3.406 -0.405 2.254; H -3.263 2.038 1.891; H -2.822 1.146 0.441; H -1.567 1.907 1.466; H -1.180 0.965 3.823; H -2.020 -0.497 4.349; H -2.915 1.012 4.181; C -0.651 -1.299 -4.195; C -0.753 -1.723 -2.732; C -2.047 -1.178 -2.139; N 0.348 -1.268 -1.918; C 1.672 -1.643 -2.348; C 2.679 -1.081 -1.352; C 1.870 -3.152 -2.473; H 0.233 -1.721 -4.677; H -0.584 -0.209 -4.266; H -1.526 -1.630 -4.760; H -0.837 -2.825 -2.718; H -2.068 -0.081 -2.209; H -2.181 -1.476 -1.092; H -2.922 -1.539 -2.681; H 1.918 -1.200 -3.330; H 2.550 -1.552 -0.367; H 3.706 -1.286 -1.657; H 2.590 0.007 -1.245; H 2.895 -3.390 -2.770; H 1.201 -3.585 -3.219; H 1.665 -3.638 -1.515"}}, {"species": "La(NiPr2)2", "name": "bis(diisopropylamido)lanthanum", "formula": "C12H28LaN2", "spin": "doublet", "⟨S²⟩_in_ωB97M-V": 0.751, "starts_relaxed": {"by the learned potential": 48, "by DFT, until clearly higher": 2}, "in_PBE0-D3(BJ)": {"bonds_to_the_centre": [{"ligand": "NiPr2", "count": 2, "distances_Å": {"La–N": 2.263}, "bond_order": 1.0, "relaxed_force_constant_N_per_m": 177, "ligand's_intrinsic_charge_e": -0.29}], "angles_degrees": {"N–La–N": [112]}, "centre's_charge_e": {"intrinsic": 0.58, "Bader": 1.4}, "centre's_intrinsic_spin_population": 0.96, "dipole_moment_D": 0.27, "highest_filled_level_eV": -3.06, "orbital_gap_eV": 1.94, "zero_point_energy_kJ_per_mol": 1014.5, "entropy_at_298_K_J_per_mol_K": 621, "strongest_harmonic_infrared_bands_[cm⁻¹,km/mol]": [[1207, 196], [1217, 159], [2930, 107], [3039, 132], [3122, 277]], "atoms_Å": "La 0.000 0.000 0.000; C -1.840 2.226 1.015; C -2.877 1.127 0.815; C -3.534 0.791 2.152; N -2.257 -0.015 0.174; C -3.158 -1.097 -0.177; C -2.394 -2.174 -0.932; C -4.350 -0.646 -1.016; H -2.288 3.110 1.471; H -1.035 1.919 1.703; H -1.396 2.552 0.065; H -3.655 1.556 0.165; H -2.792 0.392 2.849; H -4.319 0.043 2.034; H -3.986 1.679 2.599; H -3.562 -1.570 0.735; H -3.039 -3.028 -1.149; H -1.537 -2.548 -0.365; H -2.027 -1.782 -1.887; H -4.951 -1.508 -1.315; H -5.006 0.037 -0.473; H -4.001 -0.138 -1.919; C 1.579 -3.745 -1.122; C 1.970 -2.492 -0.342; C 2.384 -1.393 -1.314; N 0.920 -2.000 0.527; C 0.502 -2.914 1.574; C 1.656 -3.421 2.433; C -0.525 -2.233 2.467; H 0.707 -3.544 -1.750; H 2.398 -4.078 -1.764; H 1.327 -4.569 -0.453; H 2.869 -2.736 0.243; H 3.195 -1.727 -1.962; H 1.564 -1.109 -1.996; H 2.745 -0.497 -0.793; H 0.008 -3.799 1.136; H 2.363 -4.027 1.864; H 2.201 -2.577 2.864; H 1.278 -4.041 3.249; H -0.071 -1.384 2.990; H -0.901 -2.925 3.223; H -1.386 -1.866 1.902"}}, {"species": "NiPr2", "name": "diisopropylaminyl radical", "formula": "C6H14N", "smiles": "CC(C)[N]C(C)C", "spin": "doublet", "⟨S²⟩_in_ωB97M-V": 0.754}], "run_times": ["search over shapes, conformers and spins, with the learned potential OrbMol-v2, 3 runs (21 to 64 atoms): 61 to 1,109 s each on 4 vCPUs (AMD EPYC).", "PBE0-D3(BJ) relaxations and vibrations, in the DFT code (64 atoms): 1,716 s on 32 vCPUs (Intel Xeon).", "single points in four functionals, with PBE0's charges and bond orders, in the DFT code (64 atoms): 753 s on 32 vCPUs (AMD EPYC).", "PBE0-D3(BJ) relaxations and vibrations, in the DFT code (43 atoms): 9,273 s on 16 vCPUs (AMD EPYC).", "single points in four functionals, with PBE0's charges and bond orders, in the DFT code (43 atoms): 1,302 s on 16 vCPUs (AMD EPYC).", "PBE0-D3(BJ) relaxations and vibrations, in the DFT code (21 atoms): 71 s on 8 vCPUs (AMD EPYC).", "single points in four functionals, with PBE0's charges and bond orders, in the DFT code (21 atoms): 65 s on 8 vCPUs (AMD EPYC).", "PBE0 single points without and with spin–orbit coupling, in the DFT code (64 atoms): 87 s on 32 vCPUs (AMD EPYC).", "PBE0 single points without and with spin–orbit coupling, in the DFT code (43 atoms): 418 s on 16 vCPUs (AMD EPYC).", "PBE0 single points without and with spin–orbit coupling, in the DFT code (21 atoms): 93 s on 8 vCPUs (AMD EPYC).", "PBE0-D3(BJ) single points of the two unrelaxed fragments, in the DFT code (43 atoms): 108 s on 16 vCPUs (AMD EPYC)."]}